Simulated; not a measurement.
{"formula": "Ag3FeF8", "space_group": "P1", "property": "magnetic ordering temperature, exchange couplings and magnons", "method": {"name": "r²SCAN+U (U = 2.5 eV on Fe) fit to collinear orders' energies, with a classical Monte Carlo", "program": "The DFT code and UppASD 6.0.2", "known_error": "On oxides and fluorides with a U it was mostly too low, and came within a quarter of the measured ordering temperature for 7 of 9 in our first test but only 1 of 11 in a second, where it gave 0.1 to 2 times the measured one, and it was far too high for a ferromagnetic iodide."}, "notes": ["These values belong to the calculated collinear order, which may well not be the real one, and another order would have others.", "The couplings are from the energies of collinear orders, with the relaxed crystal held. 75 runs were made, in cells of up to 48 atoms. The k-meshes have 24 to 60 points.", "The model leaves out anisotropy, which can hold a collinear order against a small gain.", "The Curie–Weiss temperature is much rougher than an ordering temperature, and can have the wrong sign where couplings compete.", "A coupling's neighbours are the number of such pairs that an atom of its first site has, on average.", "With a U the couplings and magnons may still be too strong. Classical spins order too low, which can hide that in the temperature.", "An element's sites are numbered as they come in the structure.", "The remaining notes are on the crystal's structure and ground state.", "r²SCAN+U can choose the wrong magnetic order, or give one to a crystal that really has none."], "caution": "The crystal's structure or ground state is in some doubt; see the notes after the results.", "structure": {"cell": {"a": 5.53, "b": 6.031, "c": 6.608, "alpha": 88.99, "beta": 88.49, "gamma": 63.61}, "sites": [["Ag", "1a", 0, 0, 0], ["Ag", "1a", 0.003, 0.5035, 0.7451], ["Ag", "1a", 0.4952, 0.5017, 0.249], ["Fe", "1a", 0.9907, 0.0208, 0.4945], ["F", "1a", 0.1893, 0.6534, 0.4885], ["F", "1a", 0.2036, 0.6107, 0.0086], ["F", "1a", 0.2179, 0.0035, 0.2579], ["F", "1a", 0.2178, 0.0691, 0.6812], ["F", "1a", 0.7247, 0.0382, 0.3136], ["F", "1a", 0.7915, 0.3921, 0.0033], ["F", "1a", 0.7941, 0.3898, 0.4868], ["F", "1a", 0.8051, 0.9677, 0.7354]], "relaxed_in": "r²SCAN+U (U = 2.5 eV on Fe)", "starting_structure": "a calculated one from the Alexandria database"}, "values": {"neel_temperature_K": null, "mean_field_temperature_K": null, "curie_weiss_temperature_K": -19, "model_keeps_the_order": false, "magnon_bandwidth_meV": null, "mean_spins_with_what_they_induce_μB": {"Ag1": 1.0, "Ag3": 1.0, "Fe": 5.0}, "chief_couplings": [{"pair": "Ag1–Fe", "distance_Å": 3.27, "neighbours": 1, "spins": "opposed", "J_meV": -5.28}, {"pair": "Ag1–Fe", "distance_Å": 3.34, "neighbours": 1, "spins": "opposed", "J_meV": -5.16}, {"pair": "Ag1–Fe", "distance_Å": 6.86, "neighbours": 1, "spins": "opposed", "J_meV": -0.52}, {"pair": "Ag1–Fe", "distance_Å": 6.86, "neighbours": 1, "spins": "parallel", "J_meV": -0.34}, {"pair": "Ag3–Fe", "distance_Å": 3.4, "neighbours": 1, "spins": "opposed", "J_meV": 1.13}, {"pair": "Ag3–Fe", "distance_Å": 3.52, "neighbours": 1, "spins": "opposed", "J_meV": -2.86}, {"pair": "Ag3–Fe", "distance_Å": 5.29, "neighbours": 1, "spins": "parallel", "J_meV": -0.26}, {"pair": "Ag3–Fe", "distance_Å": 5.9, "neighbours": 1, "spins": "opposed", "J_meV": -0.23}, {"pair": "Ag1–Ag3", "distance_Å": 3.47, "neighbours": 2, "spins": "parallel", "J_meV": 5.07}, {"pair": "Ag1–Ag3", "distance_Å": 5.15, "neighbours": 1, "spins": "opposed", "J_meV": 0.72}, {"pair": "Ag1–Ag3", "distance_Å": 5.8, "neighbours": 1, "spins": "parallel", "J_meV": 0.41}, {"pair": "Ag1–Ag3", "distance_Å": 5.85, "neighbours": 1, "spins": "parallel", "J_meV": 0.31}, {"pair": "Ag3–Ag3", "distance_Å": 5.53, "neighbours": 2, "spins": "opposed", "J_meV": -4.78}, {"pair": "Ag3–Ag3", "distance_Å": 6.03, "neighbours": 2, "spins": "opposed", "J_meV": 0.37}, {"pair": "Ag3–Ag3", "distance_Å": 6.61, "neighbours": 2, "spins": "parallel", "J_meV": -5.62}]}, "ground_state": {"method": "r²SCAN+U", "program": "dft", "energy_above_hull_meV_per_atom": 71, "magnetic_order": "antiferromagnetic", "kind_of_order_is_decided_in_this_method": false}, "notes_on_the_results": {"notes": ["They are fitted to E = −Σ J e·e over pairs of unit vectors, so a positive J favours parallel spins. There are 40 couplings, out to 7.1 Å, which take in those of longer bonds. Of the couplings, 24 are too small to tell from none, and taken as none. The fit has no separate term for one bond within that reach. The fit misses the energies by 0.24 meV per spin, where those energies span 17 meV per spin. So large a misfit could hide weak couplings that matter, so the results are rough. Divalent silver is like divalent copper, for which KCuF₃ came out over four times too warm, and it has hardly been tested here.", "All of one atom's couplings add up to: Ag1 +20.7, Ag3 +9.41, Fe +12.3 meV. In such a sum each counts as positive where it favours this order. In the model, parallel spins lie 11 meV per spin above this order, with the structure held.", "Cooled in UppASD, the model ends in a spiral or canted state, 1.6 meV per spin below this order. That gain is 18.2% of the cooled state's energy. In that state the Ag1–Ag3 pairs at 3.47 Å that are parallel in this order have a mean cosine of +0.73, and the Ag3–Ag3 pairs at 6.61 Å that are parallel in this order have a mean cosine of −0.86.", "In a classical Monte Carlo (UppASD) the cooled state orders at 35 K, against 91 K in mean field. Since that state isn't the collinear order that was calculated, neither of its temperatures is given as a value.", "With the same couplings, quantum spins that all had one S would have mean-field and Curie–Weiss temperatures (S + 1)/S times as large as these classical ones. But the model's moments differ in size, and if the real spins do too, no such factor holds.", "The remaining notes are on the crystal's structure and ground state.", "The crystal's relaxation began in space group C222 with 12 atoms in the primitive cell, and didn't keep that symmetry.", "The magnetic order is undecided, since the lowest states are too close to rank with confidence.", "The crystal has moments on Ag, which has no U, and in our tests on such compounds so narrow a gap in r²SCAN+U was typically a seventh of HSE06's."]}, "run_times": {"this_property": ["r²SCAN+U single point, 75 runs (spin-polarised): from 32 s (24 atoms, 60 k-points) to 2.4 min (48 atoms, 36 k-points) on 16 vCPUs (AMD EPYC), summing to 1.7 h.", "UppASD, classical Heisenberg Monte Carlo temperature scan with the model's ground state (6 spins and 32 couplings per cell, supercells of some thousands of spins): 22 s on 16 vCPUs (AMD EPYC).", "Together these used 27 vCPU-hours."]}}